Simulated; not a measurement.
{"formula": "CuMnBr4", "space_group": "P2", "property": "band gap", "method": {"name": "HSE06, without phonons or spin–orbit coupling", "program": "dft", "known_error": "In our tests on 44 magnetic insulators of 3d metals, HSE06 missed the measured gap, mostly an edge of absorption, by 0.7 eV on average, and was usually too wide."}, "notes": ["The least direct gap is taken within one spin.", "HSE06's band edges were sought on its k-mesh, at points where the ground state's bands lie at or near their edges, and where its own levels pointed to a narrower gap. So a place that symmetry doesn't fix is usually taken from those bands, and is only rough.", "HSE06 can hold up moments and open a false gap in a compound that is really a metal, as many with one d electron or a mixed valence are.", "Coordinates of k are in the reciprocal axes of the conventional cell.", "The remaining notes are on the crystal's structure and ground state.", "r²SCAN binds monovalent Cu in halides too weakly against divalent Cu and the metal, by 0.3 to 0.5 eV for each Cu atom in our tests against measurement. So it makes the real CuCl, CuBr and CuI unstable, and halides with less Cu too stable.", "r²SCAN+U+rVV10 can choose the wrong magnetic order, or give one to a crystal that really has none."], "caution": "The crystal's structure or ground state is in some doubt; see the notes after the results.", "values": {"band_gap_eV": 0.96, "gap_type": "indirect", "valence_top_at": "near k = (0.25, 0.5, 0.34)", "conduction_bottom_at": "zone-boundary point k = (0, 0.5, 0)", "least_direct_gap_eV": 1.12, "least_direct_gap_at": "near k = (0.27, 0, −0.27)", "sizes_of_the_largest_moments_within_atomic_spheres_μB": {"Mn": 4.51, "Cu": 0.59}}, "structure": {"cell": {"a": 6.39, "b": 7.675, "c": 6.495, "beta": 107.2}, "sites": [["Cu", "1a", 0, 0, 0], ["Cu", "1c", 0.5, 0.2555, 0], ["Mn", "1a", 0, 0.5053, 0], ["Mn", "1b", 0, 0.7501, 0.5], ["Br", "2e", 0.2282, 0.0042, 0.7634], ["Br", "2e", 0.2462, 0.5006, 0.7438], ["Br", "2e", 0.2471, 0.7565, 0.2495], ["Br", "2e", 0.268, 0.2505, 0.226]], "relaxed_in": "r²SCAN+U+rVV10 (U = 1.7 eV on Mn)", "starting_structure": "a calculated one from the Alexandria database"}, "ground_state": {"method": "r²SCAN+U+rVV10", "program": "dft", "energy_above_hull_meV_per_atom": 52, "band_gap_eV": 0.0, "magnetic_order": "ferrimagnetic", "kind_of_order_is_decided_in_this_method": false}, "notes_on_the_results": {"notes": ["Both edges belong to the majority spin.", "The structure was relaxed as a metal's, since r²SCAN+U+rVV10 leaves it no gap.", "The remaining notes are on the crystal's structure and ground state.", "The crystal's relaxation began in space group P222 with 12 atoms in the primitive cell, and didn't keep that symmetry.", "The magnetic order is undecided, since an order that lay near or below parallel spins in rougher runs has no final run on this structure.", "The crystal comes out as a metal with its U, which suits insulators: a U favours moments, and an order of charges or orbitals that would open a gap can be missed."]}, "run_times": {"this_property": ["HSE06 single point with band energies, 2 runs (12 atoms, 60 k-points, spin-polarised): 70 s (bands at 9 k-points) and 2.2 min (bands at 8 k-points) on 16 vCPUs.", "HSE06 single point with band energies (12 atoms, 60 k-points, bands at 8 k-points, spin-polarised): 71 s on 32 vCPUs (Intel Xeon).", "PBEsol+U single point, 2 runs (12 atoms, 8 k-points, spin-polarised): 13 s each on 4 vCPUs (Intel Xeon).", "PBEsol+U search for the lowest filling of the orbitals (12 atoms, 8 k-points, spin-polarised, light settings): 39 s on 4 vCPUs (Intel Xeon).", "Together these used 97 vCPU-minutes."]}}